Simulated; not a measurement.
{"formula": "Mg2InGa5", "space_group": "Pbam", "property": "electric field gradients and quadrupole couplings", "method": {"name": "r²SCAN", "program": "dft", "known_error": "In our tests on 74 crystals, 83 quadrupole couplings of various elements lay typically 10% from the measured ones, and within 25% four times in five, though small ones can be far off."}, "notes": ["The gradients are for atoms at rest. Vzz is the tensor's principal value of largest size. A coupling is the size of eQVzz/h, for the isotope's tabulated quadrupole moment Q (Stone, IAEA, INDC(NDS)-0833, 2021). A site's number counts its element's sites in the structure's order.", "Spin–orbit coupling is left out, which can move the gradients at and beside In. In our tests it moved some heavy elements' by next to nothing, and Bi's in Bi₂Se₃ by over half."], "caution": "Some of these results are doubtful; see the notes after them.", "structure": {"cell": {"a": 6.011, "b": 11.816, "c": 4.267}, "sites": [["Mg", "4g", 0.2359, 0.3702, 0], ["In", "2b", 0, 0, 0.5], ["Ga", "2d", 0, 0.5, 0.5], ["Ga", "4g", 0.2504, 0.6273, 0], ["Ga", "4h", 0.015, 0.7453, 0.5]], "relaxed_in": "r²SCAN", "starting_structure": "a calculated one from the Alexandria database"}, "values": {"sites": {"Mg": {"Vzz_1e21_V_per_m2": -0.11, "asymmetry": 0.6, "isotope": "25Mg", "quadrupole_coupling_size_MHz": 0.539, "highest_NQR_line_MHz": 0.152}, "In": {"Vzz_1e21_V_per_m2": 3.53, "asymmetry": 0.42, "isotope": "115In", "quadrupole_coupling_size_MHz": 65.9, "highest_NQR_line_MHz": 10.8}, "Ga1": {"Vzz_1e21_V_per_m2": 2.35, "asymmetry": 0.35, "Vzz_axis": "at 48° to its shortest bond (to Ga)", "isotope": "69Ga", "quadrupole_coupling_size_MHz": 9.71, "highest_NQR_line_MHz": 4.95}, "Ga2": {"Vzz_1e21_V_per_m2": 2.54, "asymmetry": 0.62, "Vzz_axis": "along c", "isotope": "69Ga", "quadrupole_coupling_size_MHz": 10.5, "highest_NQR_line_MHz": 5.57}, "Ga3": {"Vzz_1e21_V_per_m2": 2.57, "asymmetry": 0.09, "Vzz_axis": "at 54° to its shortest bond (to Ga)", "isotope": "69Ga", "quadrupole_coupling_size_MHz": 10.6, "highest_NQR_line_MHz": 5.33}}}, "ground_state": {"method": "r²SCAN", "program": "dft", "energy_above_hull_meV_per_atom": 92, "magnetic_order": "none"}, "notes_on_the_results": {"notes": ["At Ga1, a coarser mesh of k-points changes the gradient by 9%.", "At Ga2, a coarser mesh of k-points changes the gradient by 7%.", "At Ga3, a coarser mesh of k-points changes the gradient by 9%.", "By Löwdin's projections, Ga1's p orbital along the axis of Vzz holds 0.62 electrons, and the two across it 0.79 each on average; Ga2's p orbital along the axis of Vzz holds 0.61 electrons, and the two across it 0.79 each on average; Ga3's p orbital along the axis of Vzz holds 0.61 electrons, and the two across it 0.78 each on average. These counts move charge from anions to cations, so they compare only between sites with like neighbours, and to about 0.03 electron. In our tests an imbalance of under 0.2 electron followed the gradient poorly.", "At Mg and In, a coarser mesh of k-points may change the gradient by up to a quarter, or by 0.04 × 10²¹ V/m² where it is small."]}, "run_times": {"this_property": ["r²SCAN single point with electric field gradients, 2 runs (16 atoms): 11 s (288 k-points) and 20 s (616 k-points) on 16 vCPUs (AMD EPYC).", "r²SCAN single point (16 atoms, 288 k-points): 18 s on 16 vCPUs (AMD EPYC).", "Together these used 13 vCPU-minutes."]}}